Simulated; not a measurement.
{"formula": "Li4CrO4", "space_group": "Cmcm", "property": "orbital make-up of the electronic states", "method": {"name": "r²SCAN+U (U = 1 eV on Cr), with Löwdin's projections of the states", "program": "our DFT code", "known_error": "In our tests on eleven compounds of Cr to Ni, VASP's U, which acts on other orbitals than our DFT code's, gave the d states 1 to 9 points more of the valence edge, in one made the lowest empty state another band's, and moved the d states' centre up by up to 0.4 eV and the anion's p down by up to 0.6 in the five where those were compared, while another choice of orbitals often changes a share by 10 to 60% of itself."}, "notes": ["Our DFT code projects the states on free atoms' orbitals, made orthogonal by Löwdin's method, and our own script averages over energy, so counts and shares are approximate.", "A shell's centre is the mean energy of the middle 80% of its filled states, over all its element's atoms, and its marks are the means around their 10% and 90% points. Its count includes its share of the bonds, so a formally empty shell has one too.", "What a shell has below the lowest energy that is counted, as in the 2s bands of N, O and F, is left out, so its count can be short.", "Energies are from the valence-band top, and states are counted down to −12 eV. A shell may have gaps between its marks, so its centre is a mean and needn't be a level. Weight in a distant band can pull a mark far out, and the centre too.", "The U lowers the filled states of the shell that it acts on and raises the empty ones, so these figures depend on its size.", "The shares of the highest filled and the lowest empty state are means over any states that are degenerate with them. Those within 0.3 eV can differ, since a flatter band nearby can outweigh that state.", "The rest of the states lies in shells that aren't named, such as most elements' outer s, or in no orbital, as between the atoms. Most metals' empty p shells aren't projected on, so their neighbours' counts and shares take in part of that weight.", "The remaining notes are on the crystal's structure and ground state.", "In our tests on oxides, the gap in r²SCAN with a U missed measured ones by 0.5 eV on average, and was about as often too wide as too narrow.", "r²SCAN+U can choose the wrong magnetic order, or give one to a crystal that really has none."], "caution": "The crystal's structure or ground state is in some doubt; see the notes after the results.", "structure": {"cell": {"a": 7.798, "b": 7.312, "c": 6.056}, "sites": [["Li", "8e", 0.1605, 0, 0], ["Li", "8g", 0.1476, 0.2733, 0.25], ["Cr", "4c", 0, 0.6603, 0.25], ["O", "8f", 0, 0.2039, 0.505], ["O", "8g", 0.1968, 0.5373, 0.25]], "relaxed_in": "r²SCAN+U (U = 1 eV on Cr)", "starting_structure": "a calculated one from the Materials Project"}, "values": {"filled_shells": {"Cr 3d": {"electrons_per_atom": 4.0, "centre_eV": -3.86, "lower_mark_eV": -5.5, "upper_mark_eV": -0.4}, "O 2p": {"electrons_per_atom": 5.2, "centre_eV": -3.76, "lower_mark_eV": -5.1, "upper_mark_eV": -2.2}}, "shares_within_0.3_eV_of_the_valence_band_top_percent": {"O 2p": 48, "Cr 3d": 47, "the rest": 5}, "shares_within_0.3_eV_of_the_conduction_band_bottom_percent": {"Cr 3d": 63, "O 2p": 28, "the rest": 9}, "shares_of_the_highest_filled_state_percent": {"O 2p": 53, "Cr 3d": 45, "the rest": 2}, "shares_of_the_lowest_empty_state_percent": {"Cr 3d": 65, "O 2p": 27, "the rest": 7}, "other_spins_edge_below_the_valence_band_top_eV": 2.14, "other_spins_edge_above_the_conduction_band_bottom_eV": 1.0, "top_and_bottom_have_opposite_spins": false}, "ground_state": {"method": "r²SCAN+U", "program": "our DFT code", "energy_above_hull_meV_per_atom": 17, "magnetic_order": "ferromagnetic", "kind_of_order_is_decided_in_this_method": false}, "notes_on_the_results": {"notes": ["The remaining notes are on the crystal's structure and ground state.", "The magnetic order is undecided, since the lowest states are too close to rank with confidence.", "The gap depends on the order: in r²SCAN+U and on the same k-points, another state, with opposed spins and no net moment, has a gap that is 0.36 eV wider.", "The electrons with a U may settle in several states, and this is the lowest that a search found in this cell."]}, "run_times": {"this_property": ["Our DFT code, r²SCAN+U single point with density of states (18 atoms, 100 k-points, 1,089-point k-mesh for the density of states, spin-polarised): 40 s on 16 vCPUs (Intel Xeon)."]}}